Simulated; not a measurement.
{"formula": "BaSeF6", "space_group": "R-3m", "property": "surface energy and band edges", "of": {"face": "(1 0 -1 0)", "termination": "F, with 2 F at 0.77 Å and BaSe at 1.53 Å beneath it as cut"}, "method": {"name": "r²SCAN on a slab, with HSE06 for the band edges that are marked so", "program": "dft", "known_error": "In our tests on ten faces, ionisation energies were on average 0.4 eV off in HSE06 and 0.8 in r²SCAN, and up to 1.1 and 1.7 too low (MgO), and seven faces' affinities 0.3 and 0.4 eV off on average, and up to 0.9 and 1.2; the surface energy is untested."}, "notes": ["The cut isn't flat, but goes round some atoms.", "The cut breaks 14.6 Ba–F (2.80 Å) bonds per nm², for the two new faces together.", "The slab is bare and stoichiometric. A learned potential (PET-OMat) chose its cut and starting positions, from which r²SCAN relaxed it, with its middle held. A reconstruction may have been missed.", "The remaining notes are on the crystal's structure and ground state.", "The gap of a halide in r²SCAN is typically 25 to 35% too narrow, by our tests."], "caution": "Some of these results are doubtful; see the notes after them.", "values": {"surface_energy_J_per_m2": 0.16, "ionisation_energy_eV": 6.78, "electron_affinity_eV": 2.32, "ionisation_energy_hse06_eV": 7.43, "electron_affinity_hse06_eV": 1.98, "gap_at_face_eV": 4.46, "tensile_surface_stress_averaged_over_directions_N_per_m": -0.6, "outer_atoms_move_out_from_slab_middle_A": {"F": -0.1}}, "structure": {"cell": {"a": 7.506, "c": 7.316}, "sites": [["Ba", "3a", 0, 0, 0], ["Se", "3b", 0, 0, 0.5], ["F", "18h", 0.1176, 0.8824, 0.6639]], "relaxed_in": "r²SCAN", "starting_structure": "a calculated one from the Alexandria database", "slab": {"atoms": 64, "thickness_A": 17.3, "surface_cell": {"a": 7.32, "b": 7.51, "gamma": 90.0}}}, "ground_state": {"method": "r²SCAN", "program": "dft", "energy_above_hull_meV_per_atom": 44, "magnetic_order": "none"}, "notes_on_the_results": {"notes": ["The surface stress isn't converged with thickness: a thinner slab gives -0.1 N/m."]}, "run_times": {"this_property": ["The learned potential PET-OMat, first guess at the structure, which DFT may not use (8 atoms): 12 s on 4 vCPUs (Intel Xeon).", "The learned potential PET-OMat, screening and relaxations of candidate slabs, 3 runs (at most 128 atoms): from 58 s (1 face) to 9.8 min (13 faces) on 16 vCPUs (AMD EPYC), summing to 12 min.", "r²SCAN relaxation in a fixed cell, 6 runs (cell with vacuum): from 14 s (24 atoms, 12 k-points, 8 steps) to 41 s (48 atoms, 12 k-points, 9 steps) on 16 vCPUs (AMD EPYC), summing to 2.7 min.", "r²SCAN single point, 7 runs: from 4 s (8 atoms, 108 k-points) to 28 s (40 atoms, 4 k-points, cell with vacuum) on 4 vCPUs (AMD EPYC), summing to 88 s.", "r²SCAN single point, 5 runs (cell with vacuum): from 12 s (40 atoms, 9 k-points) to 21 s (64 atoms, 9 k-points) on 16 vCPUs (AMD EPYC), summing to 81 s.", "r²SCAN single point with band energies, 3 runs (cell with vacuum): from 34 s (40 atoms, 20 k-points, bands at 29 k-points) to 56 s (64 atoms, 9 k-points, bands at 16 k-points) on 16 vCPUs (AMD EPYC), summing to 2.1 min.", "r²SCAN single point with band energies, 2 runs (8 atoms, bands at 1 k-point): 5 s (54 k-points) and 5 s (80 k-points) on 4 vCPUs (AMD EPYC).", "HSE06 single point with band energies (8 atoms, 54 k-points, bands at 3 k-points): 15 s on 16 vCPUs (AMD EPYC).", "HSE06 single point, 3 runs (cell with vacuum): from 18 s (24 atoms, 6 k-points) to 42 s (40 atoms, 4 k-points) on 16 vCPUs (AMD EPYC), summing to 91 s.", "Together these used 5.4 vCPU-hours.", "These runs were for 3 cuts of its faces together."]}}